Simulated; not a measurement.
{"formula": "La3In2Ga3O12", "space_group": "Ia-3d", "property": "effective masses", "method": {"name": "r²SCAN without spin–orbit coupling or phonons, as the bare bands' conductivity masses, averaged over each edge's carriers at 300 K", "program": "The DFT code and BoltzTraP2 26.3.1", "known_error": "We have no test on bands as narrow as its holes', whose masses depend strongly on the functional, and whose real carriers often hop as small polarons, while in our tests the electrons' masses of 12 semiconductors were 8% off HSE06's."}, "notes": ["The distance to the next band is the least at one k-point, among the states within 0.1 eV of the edge.", "A density-of-states mass gives the effective density of states at 300 K, and can lie under the conductivity mass where a band isn't parabolic.", "The remaining notes are on the crystal's structure and ground state.", "The gap in r²SCAN is typically 20 to 30% too narrow, by our tests."], "structure": {"cell": {"a": 12.964}, "sites": [["La", "24c", 0.125, 0, 0.25], ["In", "16a", 0, 0, 0], ["Ga", "24d", 0.375, 0, 0.25], ["O", "96h", 0.0319, 0.0552, 0.6552]], "relaxed_in": "r²SCAN", "starting_structure": "a calculated one from the Materials Project"}, "values": {"electron_mass_mₑ": 0.36, "electron_density_of_states_mass_mₑ": 0.35, "effective_density_of_conduction_states_at_300_K_per_cm3": 5.2e+18, "conduction_bottom_at": "Γ", "distance_to_the_next_conduction_band_eV": 1.25, "hole_mass_mₑ": 7.6, "hole_density_of_states_mass_mₑ": 6.0, "effective_density_of_valence_states_at_300_K_per_cm3": 3.7e+20, "valence_top_at": "Γ", "distance_to_the_next_valence_band_eV": 0.0}, "ground_state": {"method": "r²SCAN", "program": "dft", "energy_above_hull_meV_per_atom": 0, "magnetic_order": "none"}, "run_times": {"this_property": ["r²SCAN single point with band energies, 7 runs (80 atoms, 2×2×2 k-mesh): from 16 s (bands at 8 k-points) to 5.6 min (bands at 320 k-points) on 16 vCPUs (AMD EPYC), summing to 13 min.", "BoltzTraP2, band interpolation and Boltzmann transport (80 atoms, 27 bands, 64 irreducible k-points): 13 s on 4 vCPUs (AMD EPYC).", "Together these used 3.5 vCPU-hours."]}}